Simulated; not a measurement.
{"formula": "Ba4B2ON4", "space_group": "Cmce", "property": "point defect", "of": {"defect": "La on Ba's site", "site": ["Ba", "8f", 0, 0.1936, 0.3065]}, "method": {"name": "HSE06 supercell at one k-point, with the atoms held where r²SCAN left them after a search in PBEsol, and corrected for its size", "program": "VASP 6.6.1, with our DFT code for the band gap and the permittivities, and pydefect 0.10.1 for the correction"}, "notes": ["Charges from +1 to −1 were calculated, in a supercell of 66 atoms whose images lie 10.3 Å apart. There, at one mean-value k-point, away from Γ, VASP relaxed twelve defect structures with PBEsol, and then, with r²SCAN, the best at each charge that the defect held. A relaxation stops, often at its first step in the second functional, once it is predicted to gain under 4 meV more in the first or 8 meV in the second, and that gain is counted. One that runs out of steps may have up to 50 meV left. The size correction (after Kumagai and Oba) uses a static permittivity of 16.3 to 18.0 by axis. Of two sites it is on the one that is lowest at a charge of +1, by 0.53 eV in PBEsol. Its other charges were started only there, and on another site its levels may differ.", "VASP then ran HSE06 on four of the defect's structures and on the perfect cell, with the atoms held. Those are the states that were stable in r²SCAN or might become so, with any other spin that lay lowest in PBEsol but that neither of the two could hold, and the hybrid hasn't tested any other charge. The valence-band top is the perfect cell's highest level, moved by r²SCAN's step from its k-point to the true top, and the gap of 4.0 eV is HSE06's by our DFT code.", "Where La has a partly filled d or f shell, its levels are less sure, since its structures and spins come from semilocal functionals, and a hybrid too can misplace such a shell.", "Only the nearest neighbours are listed, so longer bonds may be left out.", "The remaining notes are on the crystal's structure and ground state.", "The gap in r²SCAN is typically 20 to 30% too narrow, by our tests."], "caution": "Some of these results are doubtful; see the notes after them.", "values": {"host_band_gap_eV": 4.0, "stable_charges": null, "transition_levels": [{"charges": "+1/0", "above_valence_band_eV": null, "below_conduction_band_eV": null}, {"charges": "0/-1", "above_valence_band_eV": null, "below_conduction_band_eV": null}]}, "structure": {"cell": {"a": 15.813, "b": 7.295, "c": 7.323}, "sites": [["Ba", "8d", 0.1741, 0, 0], ["Ba", "8f", 0, 0.1936, 0.3065], ["B", "8d", 0.3623, 0, 0], ["O", "4a", 0, 0, 0], ["N", "16g", 0.1342, 0.13, 0.6289]], "relaxed_in": "r²SCAN", "starting_structure": "a measured one from the Crystallography Open Database"}, "ground_state": {"method": "r²SCAN", "program": "our DFT code", "energy_above_hull_meV_per_atom": 0, "magnetic_order": "none"}, "notes_on_the_results": {"notes": ["The study in r²SCAN has these doubts. At a charge of 0 the electron settles on La, whose empty 4f levels r²SCAN puts too low, so that charge's energy and levels aren't settled. Whether a charge more negative than 0 is stable isn't known, since that turns on an energy that this method can't give. The hybrid ran only on its structures, so a level beside a charge of 0 isn't settled here either.", "As the Fermi level rises through the gap, the defect's charge seems to go from +1 to 0, then −1. (+1/0) isn't settled, and came out 3.50 eV above the valence-band top and 0.50 eV below the conduction-band bottom. (0/−1) isn't settled, and came out 3.80 eV above the valence-band top and 0.20 eV below the conduction-band bottom.", "Counting from the valence-band top, the study from r²SCAN's energies, in the same gap, has (+1/0) at 3.36 eV; (0/−1) unsettled at 3.91 eV. That study's energy at a charge of 0 isn't plain r²SCAN's, whose self-interaction tends to spread a carrier. The trapped electron's energy is taken from its orbital, as calculated in the same structure without that carrier. Not all of that study's levels are settled.", "At a charge of +1, it has 2 O at 2.38 Å, 6 N at 2.53 to 3.27 Å and 2 B at 2.94 Å, where Ba had 2 O at 2.65 Å, 6 N at 2.80 to 3.21 Å and 2 B at 2.96 Å. At a charge of 0, with one unpaired electron and 75% of the atoms' spin on one La and two Ba, it has 2 O at 2.42 Å, 4 N at 2.61 to 2.98 Å and 2 B at 2.95 Å, where Ba had 2 O at 2.65 Å, 6 N at 2.80 to 3.21 Å and 2 B at 2.96 Å (of which 2 N are now 3.53 to 3.57 Å away). At a charge of −1, it has 2 O at 2.44 to 2.54 Å, 4 N at 2.59 to 2.87 Å and 2 B at 2.79 to 2.93 Å, where Ba had 2 O at 2.65 Å, 6 N at 2.80 to 3.21 Å and 2 B at 2.96 Å (of which 2 N are now 3.52 to 3.96 Å away).", "With self-interaction taken out, the study in r²SCAN traps an electron 0.64 eV from the conduction-band bottom, at a charge of 0. Methods can differ by half an eV or more on such a carrier, even on one structure.", "HSE06 often makes so wide a gap too narrow, by a few tenths of an eV or, in the widest, by over 2 eV, so levels may lie further from one edge or both than is given, and one just inside the true gap may be missed."], "on_the_method": {"known_error": "Twenty donors' levels were 0.13 eV from measured ones on average, but the eight deeper than 0.1 eV were 0.3 off and the worst 1.2."}}, "run_times": {"this_property": ["Our DFT code, r²SCAN single point (22 atoms, 36 k-points): 8 s on 4 vCPUs (AMD EPYC).", "Our DFT code, HSE06 single point with band energies, 2 runs (22 atoms, 3×3×3 k-mesh): 55 s (bands at 1 k-point) and 2.9 min (bands at 2 k-points) on 16 vCPUs.", "Our DFT code, r²SCAN single point with band energies (22 atoms, 48 k-points, bands at 4 k-points): 15 s on 4 vCPUs (AMD EPYC).", "Our DFT code, r²SCAN DFPT Γ-point phonons, permittivity and Born charges with their ground state (22 atoms, 36 k-points, further k-points of its own for the field's response): 55 s on 16 vCPUs (AMD EPYC).", "pydefect, finite-size charge corrections, 21 runs: 2 to 6 s each on 4 vCPUs (AMD EPYC), summing to 68 s.", "Its runs, timed or not, include those on the perfect crystal, and the semilocal search for the defect's structures."]}}